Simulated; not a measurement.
{"formula": "Al2AsP", "space_group": "P-4m2", "property": "Bader charges", "method": {"name": "r²SCAN, with Bader's analysis of the density", "program": "our DFT code", "known_error": "In our tests on over 100 crystals, our DFT code's and VASP's mean charges of an element differed by 0.01 e in the median, and by about 0.3 e at most, in perchlorates, where our DFT code's match a calculation with all the electrons."}, "notes": ["A Bader charge is not an oxidation state: in a salt it's usually smaller, and in an alloy it also counts how the atoms share the space.", "Our own script averages the atoms' charges, and gives any maximum of the density on a bond between two like atoms of a non-metal or metalloid to those atoms.", "The remaining notes are on the crystal's structure and ground state.", "The gap in r²SCAN is typically 20 to 30% too narrow, by our tests."], "structure": {"cell": {"a": 3.943, "c": 5.578}, "sites": [["Al", "2g", 0, 0.5, 0.2581], ["As", "1a", 0, 0, 0], ["P", "1c", 0.5, 0.5, 0.5]], "relaxed_in": "r²SCAN", "starting_structure": "a calculated one, made by putting other elements into a structure from the Materials Project or the Crystallography Open Database and relaxing it with the learned potential PET-OMat"}, "values": {"mean_charges_e": {"Al": 2.14, "As": -2.09, "P": -2.18}, "mean_basin_volumes_Å3": {"Al": 6.8, "As": 37.4, "P": 35.7}}, "ground_state": {"method": "r²SCAN", "program": "our DFT code", "energy_above_hull_meV_per_atom": 7, "magnetic_order": "none"}, "run_times": {"this_property": ["Our DFT code, r²SCAN single point with Bader charges (4 atoms, 490 k-points): 5 s on 4 vCPUs (AMD EPYC)."]}}